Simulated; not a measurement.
{"series": "MoO2(CH3)Br* → MoO2Br* + CH3*, on the clean faces of conductors", "what_changes": "the face", "about": "These values are gathered from the members' own records, and the series may have further members that aren't given here. A pair of members is compared in the methods that have both. The methods disagree on it if two put it in opposite orders, each by more than any stated margin, and it's otherwise too close to tell if one is within that margin. Signs are counted likewise. A percentage is null where the mean size is within the margin. Agreement between methods doesn't show that they're right.", "quantities": [{"quantity": "the reaction's energy, in eV", "methods_and_checks": ["Plane-wave PAW DFT. rev-vdW-DF2 made the structures and vibrations, from starts that learned potentials proposed, and r²SCAN+rVV10, optB88-vdW and RPBE are single points on those structures. optB88-vdW is close kin to rev-vdW-DF2, so their agreement shows little, and RPBE has no dispersion, so it binds large fragments too weakly. A star marks what is adsorbed. Each fragment is alone in its cell on a clean face, where a film that grows is crowded and rough. Energies are electronic, with no zero-point energy unless they say so. Against 9 binding energies of H, O and small molecules on Ru, Rh and Ir, derived from measurements, the mean absolute error was 0.33 eV (29% of the mean size) in rev-vdW-DF2, 0.49 (43%) in r²SCAN+rVV10, 0.33 (29%) in optB88-vdW and 0.29 (25%) in RPBE. In rev-vdW-DF2, all of them were too strong. RPBE's error is mostly that of NH₃ and two alkanes, which it binds too weakly or not at all. In rev-vdW-DF2, 7 differences between them of over 0.2 eV (0.61 on average) were 25% off, and 100% had the right sign. So rev-vdW-DF2 missed our pass mark (0.2 eV and 25%, with differences under 50% off and 85% right in sign). Trends between faces are barely tested. No measured case had a halogen, a precursor or a large ligand, or was on Mo or a compound. In all 26 whole reactions that were checked against tabulated enthalpies (of metal halides, carbonyls and RuO₄), all four methods put the way from the gaseous precursor to the film too far uphill, by a mean 1.6 to 1.9 eV a molecule (47% to 57% of the mean size). Their spread doesn't show this error, and how it's shared among the steps is unknown."], "members": [{"member": "Mo(110)", "rev-vdW-DF2": -0.28, "r²SCAN+rVV10": -0.29, "optB88-vdW": -0.29, "RPBE": -0.32}, {"member": "Mo(111)", "rev-vdW-DF2": -0.32, "r²SCAN+rVV10": -0.37, "optB88-vdW": -0.35, "RPBE": -0.42}, {"member": "Mo(321)", "rev-vdW-DF2": -0.71, "r²SCAN+rVV10": -0.73, "optB88-vdW": -0.75, "RPBE": -0.85}], "agreement": {"margin": 0.05, "all methods but RPBE": {"on_each_member's_sign": {"agree": 3, "disagree": 0}, "on_each_pair's_order": {"agree": 2, "disagree": 0, "too_close_to_tell": 1}}, "all methods": {"on_each_member's_sign": {"agree": 3, "disagree": 0}, "on_each_pair's_order": {"agree": 2, "disagree": 0, "too_close_to_tell": 1}}, "r²SCAN+rVV10 against rev-vdW-DF2": {"on_each_member's_sign": {"agree": 3, "disagree": 0}, "on_each_pair's_order": {"agree": 2, "disagree": 0, "too_close_to_tell": 1}, "mean_difference": -0.0267, "mean_absolute_difference_as_percent_of_the_mean_size": 6.1, "mean_absolute_difference_in_changes_between_members_as_percent_of_their_mean_size": 9.3}, "optB88-vdW against rev-vdW-DF2": {"on_each_member's_sign": {"agree": 3, "disagree": 0}, "on_each_pair's_order": {"agree": 2, "disagree": 0, "too_close_to_tell": 1}, "mean_difference": -0.0267, "mean_absolute_difference_as_percent_of_the_mean_size": 6.1, "mean_absolute_difference_in_changes_between_members_as_percent_of_their_mean_size": 7.0}, "RPBE against rev-vdW-DF2": {"on_each_member's_sign": {"agree": 3, "disagree": 0}, "on_each_pair's_order": {"agree": 2, "disagree": 0, "too_close_to_tell": 1}, "mean_difference": -0.0933, "mean_absolute_difference_as_percent_of_the_mean_size": 21.4, "mean_absolute_difference_in_changes_between_members_as_percent_of_their_mean_size": 23.3}}}, {"quantity": "the barrier, as the rise from the reactants to the highest of them, the top and the products, in eV", "methods_and_checks": ["Plane-wave PAW DFT. rev-vdW-DF2 made the structures and vibrations, from starts that learned potentials proposed, and r²SCAN+rVV10, optB88-vdW and RPBE are single points on those structures. optB88-vdW is close kin to rev-vdW-DF2, so their agreement shows little, and RPBE has no dispersion, so it binds large fragments too weakly. A star marks what is adsorbed. Each fragment is alone in its cell on a clean face, where a film that grows is crowded and rough. Energies are electronic, with no zero-point energy unless they say so. Against 15 barriers of small molecules on Ru, Rh, Ir and NiAl, derived from measurements (three are those of functionals that match molecular beams, one of them RPBE), the mean absolute error was 0.41 eV (46% of the mean size) in rev-vdW-DF2, 0.50 (55%) in r²SCAN+rVV10, 0.35 (39%) in optB88-vdW and 0.16 (18%) in RPBE. On average rev-vdW-DF2 put the 7 from the gas 0.56 eV (77%) too low, the 5 splittings on the surface 0.29 eV (31%) too low and the 3 recombinations 0.28 eV (22%) too high. In rev-vdW-DF2, 29 differences between them of over 0.2 eV (0.87 on average) were 58% off, and 86% had the right sign. So rev-vdW-DF2 missed our pass mark (0.2 eV and 25%, with differences under 50% off and 85% right in sign). RPBE met it. Trends between faces are barely tested. No measured case had a halogen, a precursor or a large ligand, or was on Mo or a silicide. In all 26 whole reactions that were checked against tabulated enthalpies (of metal halides, carbonyls and RuO₄), all four methods put the way from the gaseous precursor to the film too far uphill, by a mean 1.6 to 1.9 eV a molecule (47% to 57% of the mean size). Their spread doesn't show this error, and how it's shared among the steps is unknown."], "members": [{"member": "Mo(110)", "rev-vdW-DF2": 0.31, "r²SCAN+rVV10": 0.36, "optB88-vdW": 0.34, "RPBE": 0.41}, {"member": "Mo(111)", "rev-vdW-DF2": 0.04, "r²SCAN+rVV10": 0.04, "optB88-vdW": 0.02, "RPBE": 0.02}, {"member": "Mo(321)", "note": "Further bonds part past its top.", "rev-vdW-DF2": 0.39, "r²SCAN+rVV10": 0.3, "optB88-vdW": 0.36, "RPBE": 0.36}], "agreement": {"margin": 0.05, "all methods but RPBE": {"on_each_member's_sign": {"agree": 2, "disagree": 0, "too_close_to_tell": 1}, "on_each_pair's_order": {"agree": 2, "disagree": 1}}, "all methods": {"on_each_member's_sign": {"agree": 2, "disagree": 0, "too_close_to_tell": 1}, "on_each_pair's_order": {"agree": 2, "disagree": 1}}, "r²SCAN+rVV10 against rev-vdW-DF2": {"on_each_member's_sign": {"agree": 2, "disagree": 0, "too_close_to_tell": 1}, "on_each_pair's_order": {"agree": 2, "disagree": 1}, "mean_difference": -0.0133, "mean_absolute_difference_as_percent_of_the_mean_size": 18.9, "mean_absolute_difference_in_changes_between_members_as_percent_of_their_mean_size": 40.0}, "optB88-vdW against rev-vdW-DF2": {"on_each_member's_sign": {"agree": 2, "disagree": 0, "too_close_to_tell": 1}, "on_each_pair's_order": {"agree": 2, "disagree": 0, "too_close_to_tell": 1}, "mean_difference": -0.00667, "mean_absolute_difference_as_percent_of_the_mean_size": 10.8, "mean_absolute_difference_in_changes_between_members_as_percent_of_their_mean_size": 17.1}, "RPBE against rev-vdW-DF2": {"on_each_member's_sign": {"agree": 2, "disagree": 0, "too_close_to_tell": 1}, "on_each_pair's_order": {"agree": 2, "disagree": 0, "too_close_to_tell": 1}, "mean_difference": 0.0167, "mean_absolute_difference_as_percent_of_the_mean_size": 20.3, "mean_absolute_difference_in_changes_between_members_as_percent_of_their_mean_size": 37.1}}}]}